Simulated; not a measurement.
{"formula": "C11H15NO2", "space_group": "P2_1", "property": "refractive index and optical absorption", "method": {"name": "r²SCAN+rVV10 by independent particles, moved to HSE06's gap, without excitons, local fields, phonons or spin–orbit coupling", "program": "dft", "known_error": "In our tests on three crystals of molecules or rare-gas atoms the refractive index was 6 to 9% too high, partly because their relaxed cells are denser than the measured ones."}, "notes": ["Local fields, which are strong in a molecule or a molecular ion, would lower the index most along its bonds, and can halve the birefringence, though they hardly changed a carbonate's.", "The onsets rest on HSE06's gap, which is too narrow in such crystals, and leave out excitons, which lower a real edge and so take back much of that error, or reverse it. In our two tests, that gap lay 0.3 and 0.4 eV above the measured edge of absorption.", "Coordinates of k are in the reciprocal axes of the conventional cell.", "The remaining notes are on the crystal's structure and ground state.", "In a crystal of molecules, the gap in r²SCAN+rVV10 was typically 35 to 45% narrower than by G₀W₀ in our tests."], "values": {"refractive_index_at_long_wavelengths": 1.69, "electronic_permittivity": 2.87, "refractive_index_at_589_nm": 1.72, "refractive_index_at_589_nm_by_polarisation": {"at 44° from c": 1.66, "along b": 1.71, "at 37° from a": 1.79}, "birefringence_at_long_wavelengths": 0.123, "birefringence_at_589_nm": 0.134, "abbe_number": 36, "onset_of_direct_absorption_at_1_per_μm_eV": 5.38, "onset_above_band_gap_eV": 0.07, "onset_of_direct_absorption_at_10_per_μm_eV": 5.63, "direct_absorption_at_589_nm_per_μm": 0, "efficiency_of_an_ideal_solar_cell_0.5_μm_thick_by_direct_absorption_percent": 0.0}, "structure": {"cell": {"a": 5.877, "b": 8.014, "c": 10.04, "beta": 97.16}, "sites": [["C", "2a", 0.031, -0.0071, 0.4388], ["C", "2a", 0.0574, 0.8484, 0.7912], ["C", "2a", 0.1151, 0.1326, 0.3553], ["C", "2a", 0.2155, 0.4566, 0.6285], ["C", "2a", 0.2194, 0.0922, 0.9249], ["C", "2a", 0.2394, 0.9803, 0.8199], ["C", "2a", 0.2576, 0.5906, 0.7379], ["C", "2a", 0.378, 0.2194, 0.9545], ["C", "2a", 0.4206, 0, 0.7444], ["C", "2a", 0.4213, 0.6287, 0.2273], ["C", "2a", 0.4409, 0.7376, 0.1218], ["H", "2a", 0.0169, 0.0383, 0.5406], ["H", "2a", 0.0318, 0.7858, 0.8863], ["H", "2a", 0.1049, 0.4105, 0.2438], ["H", "2a", 0.0765, 0.0785, 0.9831], ["H", "2a", 0.1888, 0.0773, 0.2692], ["H", "2a", 0.1689, 0.7986, 0.5314], ["H", "2a", 0.2226, 0.3313, 0.6722], ["H", "2a", 0.2425, 0.2141, 0.4106], ["H", "2a", 0.2161, 0.5416, 0.8347], ["H", "2a", 0.2868, 0.6464, 0.2906], ["H", "2a", 0.3188, 0.8384, 0.1003], ["H", "2a", 0.361, 0.3054, 0.0362], ["H", "2a", 0.4343, 0.6351, 0.7523], ["H", "2a", 0.4393, 0.9167, 0.6617], ["H", "2a", 0.5153, 0.4216, 0.56], ["O", "2a", 0.1816, 0.8546, 0.4441], ["O", "2a", 0.3658, 0.4707, 0.5289], ["N", "2a", 0.0958, 0.7244, 0.6905]], "relaxed_in": "r²SCAN+rVV10", "starting_structure": "a measured one from the Crystallography Open Database"}, "ground_state": {"method": "r²SCAN+rVV10", "program": "dft", "energy_above_hull_meV_per_atom": 166, "magnetic_order": "none"}, "notes_on_the_results": {"notes": ["Every transition is moved up by 1.00 eV, which makes the least direct gap 5.35 eV, as in HSE06. The band gap in HSE06 is 5.31 eV, and without phonons nothing is absorbed between the two.", "The transition across r²SCAN+rVV10's least direct gap, at the zone-boundary point k = (0.5, 0, −0.5), is weak: its Kane energy 2|p|²/m is 0.13 eV, as a mean over polarisations. The first transition at that point whose mean Kane energy is 1 eV or more lies 0.62 eV higher.", "Some polarisation reaches 1 per μm at 5.35 eV, and at 5.50 eV all of them do, a spread of 0.16 eV. The first polarisation lies perpendicular to the ab plane and the last along b, 90° apart.", "Up to 12 eV, the mean ε₂, smoothed by 0.1 eV, has a peak of 5.7 at 6.2 eV.", "The remaining notes are on the crystal's structure and ground state.", "Its volume ends 7% smaller than in the measured structure from which it began. The calculation leaves out thermal and zero-point expansion."]}, "run_times": {"this_property": ["HSE06 single point with band energies (58 atoms, 18 k-points, bands at 6 k-points): 51 s on 16 vCPUs (Intel Xeon).", "r²SCAN+rVV10 single point with independent-particle optics (58 atoms, 40 k-points, 201 bands, k·p interpolation between the k-points): 56 s on 16 vCPUs (Intel Xeon).", "r²SCAN+rVV10 single point with independent-particle optics (58 atoms, 40 k-points, 1 k-point for the optics, 83 empty bands): 62 s on 16 vCPUs (Intel Xeon).", "Together these used 45 vCPU-minutes."]}}